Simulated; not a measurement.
{"series": "infrared bands: dissociative adsorption, as the reaction changes (crystal: Si₀.₇₅Ge₀.₂₅; face: (001)-2×1; cover of the other sites: none; at the two atoms of one dimer (bare Si and bare Si))", "what_changes": "the reaction", "about": "These values are gathered from the members' own records, and the series may have further members that aren't given here. A pair of members is compared in the methods that have both. The methods disagree on it if two put it in opposite orders, each by more than any stated margin, and it's otherwise too close to tell if one is within that margin. Signs are counted likewise. A percentage is null where the mean size is within the margin. Agreement between methods doesn't show that they're right.", "quantities": [{"quantity": "the harmonic wavenumber of the mean A–H stretch of AH, after the step, in cm⁻¹", "methods_and_checks": ["Plane-wave PAW DFT on slabs in VASP 6.6.1, with each method's force constants at its own minimum, for the atoms around the named group alone. In the quantity's name, M stands for an added group's central atom, A for one of the face's own atoms other than C, N, O or a chalcogen, and Hal for a halogen. A mean is over r²SCAN+rVV10's modes of that motion, by our code's assignment, whatever their phase or intensity, so neither it nor a highest mode need be where a member's band peaks. The other methods' modes are matched to those. Anharmonicity, which these values lack, lowers a stretch of H by about 4%, or more if it's hydrogen-bonded. Against 31 measured bands of groups on semiconductors, r²SCAN+rVV10's wavenumbers (with anharmonicity for stretches of H, and otherwise harmonic) are a median 0.6% off, or 12 cm⁻¹, with 12 too high. 30 are within 6%, and the worst is 7% off. Of 23 differences of 20 cm⁻¹ or more between like bands, 23 have the right sign, and their median error is 30%. That passed our marks, which were a median of 2.5%, nine in ten within 6%, four signs in five, and differences to 50%."], "members": [{"member": "AsH₃(g) → AsH₂* + H*", "note": "Here it's the mean Si–H stretch of SiH on three Si.", "r²SCAN+rVV10": 2161.0, "rev-vdW-DF2": 2083.0, "PBEsol": 2096.0}, {"member": "GeH₄(g) → GeH₃* + H*", "note": "Here it's the mean Si–H stretch of SiH on Ge and two Si.", "r²SCAN+rVV10": 2158.0, "rev-vdW-DF2": 2075.0, "PBEsol": 2087.0}, {"member": "PH₃(g) → PH₂* + H*", "note": "Here it's the mean Si–H stretch of SiH on three Si.", "r²SCAN+rVV10": 2163.0, "rev-vdW-DF2": 2084.0, "PBEsol": 2098.0}, {"member": "SiH₂Cl₂(g) → SiHCl₂* + H*", "note": "Here it's the mean Si–H stretch of SiH on Ge and two Si.", "r²SCAN+rVV10": 2162.0, "rev-vdW-DF2": 2082.0, "PBEsol": 2094.0}, {"member": "SiH₄(g) → SiH₃* + H*", "note": "Here it's the mean Si–H stretch of SiH on Ge and two Si.", "r²SCAN+rVV10": 2156.0, "rev-vdW-DF2": 2074.0, "PBEsol": 2086.0}, {"member": "Si₂H₆(g) → Si₂H₅* + H*", "note": "Here it's the mean Si–H stretch of SiH on Ge and two Si.", "r²SCAN+rVV10": 2151.0, "rev-vdW-DF2": 2069.0, "PBEsol": 2083.0}], "agreement": {"margin": 10.0, "all methods": {"on_each_member's_sign": {"agree": 6, "disagree": 0}, "on_each_pair's_order": {"agree": 2, "disagree": 0, "too_close_to_tell": 13}}, "rev-vdW-DF2 against r²SCAN+rVV10": {"on_each_member's_sign": {"agree": 6, "disagree": 0}, "on_each_pair's_order": {"agree": 2, "disagree": 0, "too_close_to_tell": 13}, "mean_difference": -80.7, "mean_absolute_difference_as_percent_of_the_mean_size": 3.7, "mean_absolute_difference_in_changes_between_members_as_percent_of_their_mean_size": null}, "PBEsol against r²SCAN+rVV10": {"on_each_member's_sign": {"agree": 6, "disagree": 0}, "on_each_pair's_order": {"agree": 2, "disagree": 0, "too_close_to_tell": 13}, "mean_difference": -67.8, "mean_absolute_difference_as_percent_of_the_mean_size": 3.1, "mean_absolute_difference_in_changes_between_members_as_percent_of_their_mean_size": null}}}, {"quantity": "the harmonic wavenumber of the mean M–H stretch of MH₂, after the step, in cm⁻¹", "methods_and_checks": ["Plane-wave PAW DFT on slabs in VASP 6.6.1, with each method's force constants at its own minimum, for the atoms around the named group alone. In the quantity's name, M stands for an added group's central atom, A for one of the face's own atoms other than C, N, O or a chalcogen, and Hal for a halogen. A mean is over r²SCAN+rVV10's modes of that motion, by our code's assignment, whatever their phase or intensity, so neither it nor a highest mode need be where a member's band peaks. The other methods' modes are matched to those. Anharmonicity, which these values lack, lowers a stretch of H by about 4%, or more if it's hydrogen-bonded. Against 31 measured bands of groups on semiconductors, r²SCAN+rVV10's wavenumbers (with anharmonicity for stretches of H, and otherwise harmonic) are a median 0.6% off, or 12 cm⁻¹, with 12 too high. 30 are within 6%, and the worst is 7% off. Of 23 differences of 20 cm⁻¹ or more between like bands, 23 have the right sign, and their median error is 30%. That passed our marks, which were a median of 2.5%, nine in ten within 6%, four signs in five, and differences to 50%."], "members": [{"member": "AsH₃(g) → AsH₂* + H*", "note": "Here it's the mean As–H stretch of AsH₂ on Si.", "r²SCAN+rVV10": 2138.0, "rev-vdW-DF2": 2046.0, "PBEsol": 2061.0}, {"member": "PH₃(g) → PH₂* + H*", "note": "Here it's the mean P–H stretch of PH₂ on Si.", "r²SCAN+rVV10": 2349.0, "rev-vdW-DF2": 2260.0, "PBEsol": 2272.0}, {"member": "Si₂H₆(g) → Si₂H₅* + H*", "note": "Here it mixes the Si–H stretch of SiH₂ on Si (50%) and the Si–H stretch of SiH₂ on two Si (50%).", "r²SCAN+rVV10": 2195.0, "rev-vdW-DF2": 2120.0, "PBEsol": 2117.0}], "agreement": {"margin": 10.0, "all methods": {"on_each_member's_sign": {"agree": 3, "disagree": 0}, "on_each_pair's_order": {"agree": 3, "disagree": 0}}, "rev-vdW-DF2 against r²SCAN+rVV10": {"on_each_member's_sign": {"agree": 3, "disagree": 0}, "on_each_pair's_order": {"agree": 3, "disagree": 0}, "mean_difference": -85.3, "mean_absolute_difference_as_percent_of_the_mean_size": 3.8, "mean_absolute_difference_in_changes_between_members_as_percent_of_their_mean_size": 8.1}, "PBEsol against r²SCAN+rVV10": {"on_each_member's_sign": {"agree": 3, "disagree": 0}, "on_each_pair's_order": {"agree": 3, "disagree": 0}, "mean_difference": -77.3, "mean_absolute_difference_as_percent_of_the_mean_size": 3.5, "mean_absolute_difference_in_changes_between_members_as_percent_of_their_mean_size": 0.5}}}, {"quantity": "the harmonic wavenumber of the mean scissor of MH₂, after the step, in cm⁻¹", "methods_and_checks": ["Plane-wave PAW DFT on slabs in VASP 6.6.1, with each method's force constants at its own minimum, for the atoms around the named group alone. In the quantity's name, M stands for an added group's central atom, A for one of the face's own atoms other than C, N, O or a chalcogen, and Hal for a halogen. A mean is over r²SCAN+rVV10's modes of that motion, by our code's assignment, whatever their phase or intensity, so neither it nor a highest mode need be where a member's band peaks. The other methods' modes are matched to those. Anharmonicity, which these values lack, lowers a stretch of H by about 4%, or more if it's hydrogen-bonded. Against 31 measured bands of groups on semiconductors, r²SCAN+rVV10's wavenumbers (with anharmonicity for stretches of H, and otherwise harmonic) are a median 0.6% off, or 12 cm⁻¹, with 12 too high. 30 are within 6%, and the worst is 7% off. Of 23 differences of 20 cm⁻¹ or more between like bands, 23 have the right sign, and their median error is 30%. That passed our marks, which were a median of 2.5%, nine in ten within 6%, four signs in five, and differences to 50%."], "members": [{"member": "AsH₃(g) → AsH₂* + H*", "note": "Here it's the mean scissor of AsH₂ on Si.", "r²SCAN+rVV10": 969.0, "rev-vdW-DF2": 937.0, "PBEsol": 926.0}, {"member": "PH₃(g) → PH₂* + H*", "note": "Here it's the mean scissor of PH₂ on Si.", "r²SCAN+rVV10": 1074.0, "rev-vdW-DF2": 1045.0, "PBEsol": 1024.0}, {"member": "Si₂H₆(g) → Si₂H₅* + H*", "note": "Here it mixes the scissor of SiH₂ on two Si (51%) and the scissor of SiH₂ on Si (49%).", "r²SCAN+rVV10": 904.0, "rev-vdW-DF2": 874.0, "PBEsol": 852.0}], "agreement": {"margin": 10.0, "all methods": {"on_each_member's_sign": {"agree": 3, "disagree": 0}, "on_each_pair's_order": {"agree": 3, "disagree": 0}}, "rev-vdW-DF2 against r²SCAN+rVV10": {"on_each_member's_sign": {"agree": 3, "disagree": 0}, "on_each_pair's_order": {"agree": 3, "disagree": 0}, "mean_difference": -30.3, "mean_absolute_difference_as_percent_of_the_mean_size": 3.1, "mean_absolute_difference_in_changes_between_members_as_percent_of_their_mean_size": 1.8}, "PBEsol against r²SCAN+rVV10": {"on_each_member's_sign": {"agree": 3, "disagree": 0}, "on_each_pair's_order": {"agree": 3, "disagree": 0}, "mean_difference": -48.3, "mean_absolute_difference_as_percent_of_the_mean_size": 4.9, "mean_absolute_difference_in_changes_between_members_as_percent_of_their_mean_size": 5.3}}}, {"quantity": "the harmonic wavenumber of the mean M–H stretch of MH₃, after the step, in cm⁻¹", "methods_and_checks": ["Plane-wave PAW DFT on slabs in VASP 6.6.1, with each method's force constants at its own minimum, for the atoms around the named group alone. In the quantity's name, M stands for an added group's central atom, A for one of the face's own atoms other than C, N, O or a chalcogen, and Hal for a halogen. A mean is over r²SCAN+rVV10's modes of that motion, by our code's assignment, whatever their phase or intensity, so neither it nor a highest mode need be where a member's band peaks. The other methods' modes are matched to those. Anharmonicity, which these values lack, lowers a stretch of H by about 4%, or more if it's hydrogen-bonded. Against 31 measured bands of groups on semiconductors, r²SCAN+rVV10's wavenumbers (with anharmonicity for stretches of H, and otherwise harmonic) are a median 0.6% off, or 12 cm⁻¹, with 12 too high. 30 are within 6%, and the worst is 7% off. Of 23 differences of 20 cm⁻¹ or more between like bands, 23 have the right sign, and their median error is 30%. That passed our marks, which were a median of 2.5%, nine in ten within 6%, four signs in five, and differences to 50%."], "members": [{"member": "GeH₄(g) → GeH₃* + H*", "note": "Here it's the mean Ge–H stretch of GeH₃ on Si.", "r²SCAN+rVV10": 2129.0, "rev-vdW-DF2": 2048.0, "PBEsol": 2075.0}, {"member": "SiH₄(g) → SiH₃* + H*", "note": "Here it's the mean Si–H stretch of SiH₃ on Si.", "r²SCAN+rVV10": 2204.0, "rev-vdW-DF2": 2132.0, "PBEsol": 2139.0}], "agreement": {"margin": 10.0, "all methods": {"on_each_member's_sign": {"agree": 2, "disagree": 0}, "on_each_pair's_order": {"agree": 1, "disagree": 0}}, "rev-vdW-DF2 against r²SCAN+rVV10": {"on_each_member's_sign": {"agree": 2, "disagree": 0}, "on_each_pair's_order": {"agree": 1, "disagree": 0}, "mean_difference": -76.5, "mean_absolute_difference_as_percent_of_the_mean_size": 3.5, "mean_absolute_difference_in_changes_between_members_as_percent_of_their_mean_size": 12.0}, "PBEsol against r²SCAN+rVV10": {"on_each_member's_sign": {"agree": 2, "disagree": 0}, "on_each_pair's_order": {"agree": 1, "disagree": 0}, "mean_difference": -59.5, "mean_absolute_difference_as_percent_of_the_mean_size": 2.7, "mean_absolute_difference_in_changes_between_members_as_percent_of_their_mean_size": 14.7}}}, {"quantity": "the harmonic wavenumber of the mean umbrella of MH₃, after the step, in cm⁻¹", "methods_and_checks": ["Plane-wave PAW DFT on slabs in VASP 6.6.1, with each method's force constants at its own minimum, for the atoms around the named group alone. In the quantity's name, M stands for an added group's central atom, A for one of the face's own atoms other than C, N, O or a chalcogen, and Hal for a halogen. A mean is over r²SCAN+rVV10's modes of that motion, by our code's assignment, whatever their phase or intensity, so neither it nor a highest mode need be where a member's band peaks. The other methods' modes are matched to those. Anharmonicity, which these values lack, lowers a stretch of H by about 4%, or more if it's hydrogen-bonded. Against 31 measured bands of groups on semiconductors, r²SCAN+rVV10's wavenumbers (with anharmonicity for stretches of H, and otherwise harmonic) are a median 0.6% off, or 12 cm⁻¹, with 12 too high. 30 are within 6%, and the worst is 7% off. Of 23 differences of 20 cm⁻¹ or more between like bands, 23 have the right sign, and their median error is 30%. That passed our marks, which were a median of 2.5%, nine in ten within 6%, four signs in five, and differences to 50%."], "members": [{"member": "GeH₄(g) → GeH₃* + H*", "note": "Here it's the mean umbrella of GeH₃ on Si.", "r²SCAN+rVV10": 773.0, "rev-vdW-DF2": 745.0, "PBEsol": 736.0}, {"member": "SiH₄(g) → SiH₃* + H*", "note": "Here it's the mean umbrella of SiH₃ on Si.", "r²SCAN+rVV10": 856.0, "rev-vdW-DF2": 828.0, "PBEsol": 805.0}], "agreement": {"margin": 10.0, "all methods": {"on_each_member's_sign": {"agree": 2, "disagree": 0}, "on_each_pair's_order": {"agree": 1, "disagree": 0}}, "rev-vdW-DF2 against r²SCAN+rVV10": {"on_each_member's_sign": {"agree": 2, "disagree": 0}, "on_each_pair's_order": {"agree": 1, "disagree": 0}, "mean_difference": -28.0, "mean_absolute_difference_as_percent_of_the_mean_size": 3.4, "mean_absolute_difference_in_changes_between_members_as_percent_of_their_mean_size": 0.0}, "PBEsol against r²SCAN+rVV10": {"on_each_member's_sign": {"agree": 2, "disagree": 0}, "on_each_pair's_order": {"agree": 1, "disagree": 0}, "mean_difference": -44.0, "mean_absolute_difference_as_percent_of_the_mean_size": 5.4, "mean_absolute_difference_in_changes_between_members_as_percent_of_their_mean_size": 16.9}}}, {"quantity": "the harmonic wavenumber of the highest heavy-atom stretch of MH₃, after the step, in cm⁻¹", "methods_and_checks": ["Plane-wave PAW DFT on slabs in VASP 6.6.1, with each method's force constants at its own minimum, for the atoms around the named group alone. In the quantity's name, M stands for an added group's central atom, A for one of the face's own atoms other than C, N, O or a chalcogen, and Hal for a halogen. A mean is over r²SCAN+rVV10's modes of that motion, by our code's assignment, whatever their phase or intensity, so neither it nor a highest mode need be where a member's band peaks. The other methods' modes are matched to those. Anharmonicity, which these values lack, lowers a stretch of H by about 4%, or more if it's hydrogen-bonded. Against 31 measured bands of groups on semiconductors, r²SCAN+rVV10's wavenumbers (with anharmonicity for stretches of H, and otherwise harmonic) are a median 0.6% off, or 12 cm⁻¹, with 12 too high. 30 are within 6%, and the worst is 7% off. Of 23 differences of 20 cm⁻¹ or more between like bands, 23 have the right sign, and their median error is 30%. That passed our marks, which were a median of 2.5%, nine in ten within 6%, four signs in five, and differences to 50%."], "members": [{"member": "GeH₄(g) → GeH₃* + H*", "note": "Here it's the highest heavy-atom stretch of GeH₃ on Si.", "r²SCAN+rVV10": 419.0, "rev-vdW-DF2": 404.0, "PBEsol": 408.0}, {"member": "SiH₄(g) → SiH₃* + H*", "note": "Here it's the highest heavy-atom stretch of SiH₃ on Si.", "r²SCAN+rVV10": 466.0, "rev-vdW-DF2": 450.0, "PBEsol": 453.0}], "agreement": {"margin": 10.0, "all methods": {"on_each_member's_sign": {"agree": 2, "disagree": 0}, "on_each_pair's_order": {"agree": 1, "disagree": 0}}, "rev-vdW-DF2 against r²SCAN+rVV10": {"on_each_member's_sign": {"agree": 2, "disagree": 0}, "on_each_pair's_order": {"agree": 1, "disagree": 0}, "mean_difference": -15.5, "mean_absolute_difference_as_percent_of_the_mean_size": 3.5, "mean_absolute_difference_in_changes_between_members_as_percent_of_their_mean_size": 2.1}, "PBEsol against r²SCAN+rVV10": {"on_each_member's_sign": {"agree": 2, "disagree": 0}, "on_each_pair's_order": {"agree": 1, "disagree": 0}, "mean_difference": -12.0, "mean_absolute_difference_as_percent_of_the_mean_size": 2.7, "mean_absolute_difference_in_changes_between_members_as_percent_of_their_mean_size": 4.3}}}]}